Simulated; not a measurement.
{"formula": "Y12Ni6Ag", "space_group": "Im-3", "property": "relaxed structure and formation energy", "method": {"name": "r²SCAN", "program": "dft", "known_error": "On alloys and other crystals with few anions or none in our tests, it missed measured formation enthalpies by 0.05 eV per atom and volumes by 1.5% on average. Its competing phases and elements may have used any of our builds. Put on one zero, their energies agreed within 0.13 meV per atom in nine of ten, but about one magnetic run in fifty ended in another state."}, "notes": ["A learned potential took the relaxation's first steps, and DFT finished it. No distortion of lower symmetry was looked for, except any that an order of spins or orbitals brings, so the crystal may be unstable against one.", "The hull is built from a list of measured and predicted phases of these elements, in the same method. Most of those were relaxed by a learned potential and then loosely by DFT, which in a few left the potential's cell as it was.", "In our tests the cohesive energies of 22 transition metals missed by 0.4 eV per atom on average, and a compound carries its elements' errors in proportion.", "The states at the Fermi level are averaged over about 0.1 eV.", "The formation energy is relative to hcp Y (ferromagnetic in r²SCAN, unlike the real metal; the moments lower that metal by about 40 meV per Y atom), ferromagnetic fcc Ni and fcc Ag.", "Our list of phases has no other structure of this formula, so none was compared.", "r²SCAN can give a metal moments that are too large, or that the real one lacks, and can choose the wrong order."], "structure": {"cell": {"a": 9.703}, "sites": [["Y", "24g", 0, 0.1873, 0.3038], ["Ni", "12e", 0.1221, 0, 0.5], ["Ag", "2a", 0, 0, 0]], "relaxed_in": "r²SCAN", "before_relaxation": {"source": "a calculated one from the Alexandria database", "space_group": "Im-3", "cell": {"a": 9.723}, "sites": [["Y", "24g", 0, 0.1865, 0.3027], ["Ni", "12e", 0.1233, 0, 0.5], ["Ag", "2a", 0, 0, 0]]}}, "values": {"formation_energy_eV_per_atom": -0.266, "energy_above_hull_meV_per_atom": 15, "cohesive_energy_eV_per_atom": 4.49, "band_gap_eV": 0.0, "states_at_fermi_level_per_eV_per_atom": 0.92, "unenhanced_sommerfeld_coefficient_mJ_per_K2_per_mol_of_atoms": 2.16, "density_g_per_cm3": 5.55, "volume_Å3_per_atom": 24.04, "magnetic_order": "ferromagnetic", "kind_of_order_is_decided_in_this_method": true, "net_moment_μB_per_formula_unit": 3.54, "dimensions_of_bonding": 3, "is_polar": false, "nearest_neighbours_Å": {"Ni–Ni": 2.37, "Y–Ni": 2.65, "Y–Ag": 3.46}, "neighbours": {"Y": "3 Ni (1 at 2.65 and 2 at 2.89 Å), 1 Ag at 3.46 Å and 9 Y (4 at 3.58, 1 at 3.63 and 4 at 3.64 Å) [1 more Ni at 3.51 Å]", "Ni": "1 Ni at 2.37 Å and 6 Y (2 at 2.65 and 4 at 2.89 Å)", "Ag": "12 Y at 3.46 Å [icosahedron]"}, "lowest_mixture_of_other_formulas": [{"formula": "YNi", "space_group": "Pnma", "share_of_atoms": 0.368, "formation_energy_eV_per_atom": -0.374, "structure_is_from": "the Materials Project"}, {"formula": "Y3Ni", "space_group": "Pnma", "share_of_atoms": 0.316, "formation_energy_eV_per_atom": -0.206, "structure_is_from": "the Materials Project"}, {"formula": "Y4NiAg", "space_group": "F-43m", "share_of_atoms": 0.316, "formation_energy_eV_per_atom": -0.25, "structure_is_from": "Alexandria"}], "energy_above_that_mixture_meV_per_atom": 15}, "run_times": {"relaxation_and_ground_state": ["The learned potential PET-OMat, first guess at the structure, which DFT may not use (19 atoms): 10 s on 4 vCPUs (AMD EPYC).", "r²SCAN single point, 3 runs (19 atoms): from 23 s (5×5×5 k-mesh, light settings) to 56 s (3×3×3 k-mesh, spin-polarised) on 4 vCPUs (Intel Xeon), summing to 1.9 min.", "r²SCAN single point, 6 runs (spin-polarised): from 10 s (19 atoms, 108 k-points, light settings) to 5.0 min (38 atoms, 64 k-points, light settings) on 16 vCPUs, summing to 9.2 min.", "r²SCAN relaxation, 2 runs (19 atoms, 5×5×5 k-mesh): 16 s (4 steps) and 43 s (spin-polarised, 5 steps) on 16 vCPUs (Intel Xeon).", "r²SCAN single point with band energies (19 atoms, 6×6×6 k-mesh, bands at 35 k-points, spin-polarised): 72 s on 16 vCPUs (Intel Xeon).", "Together these used 3.2 vCPU-hours."]}}